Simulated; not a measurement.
{"property": "core-level binding energies and their shifts (XPS)", "surface": "4H-SiC(0001), with one H on each top Si atom", "species": "RuO4 (ruthenium tetroxide), after a reaction on the surface. It is split into ORu (bonded to the surface's C and Si) and 3 × OH (with H from the slab, bonded to the surface's Si). Within the adsorbate 3 Ru–O bonds opened. Within the slab 3 Si–H bonds opened.", "structure_from": "r²SCAN+rVV10 in our DFT code relaxed it, after a search with a learned potential. That search was for the whole adsorbate and met this product on the way, so other products may lie lower, and the barrier to it wasn't calculated. In that functional it lies at -4.54 eV from the clean slab and the free adsorbate.", "series": ["Core levels of the products of the adsorption of compounds of Ru on 4H-SiC(0001), with one H on each top Si atom, changing the ligands"], "slab": "The slab was cut from the bulk crystal, with 4 bilayers and an H-capped back. The lowest bilayer and its H are held. Here its cell has 48 C, 48 Si, 24 H, Ru and 4 O in all, on 0.98 nm², which makes 1.02 of the added species per nm². It ends on a hexagonally stacked bilayer, which is one of this polytype's two sorts of terrace.", "definition": "A binding energy is the energy that takes one electron out of that atom's core shell, with the other electrons relaxed and the nuclei held, as in the main line of an X-ray photoelectron spectrum (XPS). It counts from the clean face's vacuum level, with the substrate's own lines held where they are on the clean face, as spectra are aligned in practice. A measured spectrum counts from the sample's Fermi level, and so lies several eV lower, so it's the distances between the lines here, the substrate's included, that compare with one. A shift is this line less the other, so that a positive one is a higher binding energy. Its initial-state part is the change in the depth of the shell's Kohn–Sham level without a hole, and its final-state part is the rest, which is negative where the hole is better screened. Satellites, multiplets and vibrations are left out.", "method": "Plane-wave PAW DFT in VASP 6.6.1, in r²SCAN, HSE06 and PBEsol, all on that one structure, with a cutoff of 450 eV, real-space projectors, Gaussian smearing of 0.05 eV, the Γ point, and the Coulomb kernel cut off across the vacuum. The PAW files are C, Si_GW, H, Ru and O. Each energy is the difference of two self-consistent total energies, with and without the hole (ΔSCF). The hole is spherical and has no spin, and the rest of the core is frozen. The runs have no spin. The electron leaves the slab. Our own classical correction turns the thin slab, with a hole in every cell, into a thick solid with one hole. It treats the hole as a charge in a layered dielectric (after Komsa and Pasquarello, Phys. Rev. Lett. 110, 095505, 2013), whose permittivity is the slab's own answer to a field in r²SCAN. With a hole the bands' fillings are held, with few or no empty bands, so VASP's warnings of too few bands and of their order are expected. The energy is minimised until a step gains under 3 meV, or for at most 16 steps (twice, if those still gain over 30), in PBEsol from the ground state's orbitals, and then in each other functional from the last one's. That aims at the state which grows out of the ground state, though where the hole pulls an empty level down, electrons can drift into it. Charges are Bader's, from critic2, and count the hole's own. They're only a rough guide to a shift, since a hole makes its atom's basin swell, and the border between two atoms of one element moves easily. So a species' gain of Bader electrons overstates what the hole draws from the slab, most of all where its atom is bonded to the surface. A bond here is a distance within about 0.4 Å of the sum of two covalent radii.", "scale": "The calculation gives only differences, so each functional is made to match one measured line of each element, which no shift depends on: Ru 3d5/2 at 280 eV from the Fermi level in ruthenium (as given by the X-Ray Data Booklet), with HSE06 made to match r²SCAN on RuCp2 gas instead; O 1s at 539.9 eV in H2O gas (as given by Ozaki et al., 2016); Si 2p3/2 at 107.1 eV in SiH4 gas (our estimate from the 107.3 eV that Ozaki et al., 2016 give for Si 2p, which we take for the doublet's centre); C 1s at 290.84 eV in CH4 gas (as given by Wang and Chong, 2025). ", "known_errors": "Our lab check was on bare and ended faces of Si, Ge, diamond and SiC, small organic molecules on Si and Ge, and bare III–V faces. r²SCAN missed 31 measured shifts between two lines of one element in one sample by 0.12 eV on average, or 25% of their mean size (HSE06 by 0.12 eV and PBEsol by 0.14 eV), and by 0.6 at most, and had the right sign in 24 of the 25 of 0.2 eV or more. It missed 6 distances between lines of unlike elements by 0.17 eV on average, or 0.06% (HSE06 by 0.16 eV and PBEsol by 0.24 eV), and by 0.3 at most. In a change of those from one species or surface to another it missed by 0.23 eV, or 25% of the changes' mean size. That met our own marks. It had no case like this one, with such a species on this sort of substrate, so these values' errors may be larger. A transition metal's own line in a compound is less sure: r²SCAN missed 6 measured shifts of Ti, Cr, Fe and Co between gases by 0.45 eV on average, or 18% (HSE06 by 0.30 eV). The scale of Ru is set in a metallic crystal, and carries over to other materials less well. On such scales r²SCAN's binding energies of gases were off from measurements by -0.1 to +0.1 eV for Sn, -1.2 to -0.3 eV for Ti, -1.1 to -0.3 eV for Cr, +0.3 to +0.4 eV for Fe and +0.2 to +0.9 eV for Co (at most 0.3%), and no other element was tested. A distance between such a line and another element's has that error too, and shifts between like compounds should be surer. On the molecules by which we chose the PAW files, r²SCAN's shifts differed on average from those of all-electron PySCF, whose whole core relaxes, by 0.34 eV for Ru (5%; 3 molecules; 0.07 eV in the final-state part alone), 0.03 eV for O (2%; 8 molecules; 0.05 eV in the final-state part alone), 0.18 eV for Si (7%; 6 molecules; 0.11 eV in the final-state part alone) and 0.05 eV for C (1%; 10 molecules; 0.03 eV in the final-state part alone). In tests on a few insulators and semiconductors, a line moved by 0.03 eV on average and 0.16 at most with the holes twice as far apart, at the same coverage (21 holes, in PBEsol); by 0.03 eV on average and 0.10 at most with a thicker slab (9 holes, in PBEsol); by 0.01 eV on average and 0.08 at most with a finer k-mesh (15 holes, in PBEsol); by 0.03 eV on average and 0.13 at most with a cutoff of 600 eV and exact projectors (9 holes, in r²SCAN). Between our thin slabs of one compound, the distance of the substrate's own lines from each other varies by up to about 0.4 eV (0.7 in SrTiO₃). No shift of a surface species from a free molecule was checked against measurements, and such a one also has the error of the face's vacuum level. The lines are for this coverage, and include the field of the species in the other cells. In three PBEsol tests outside metals, a quarter of the coverage moved a line by 0.14 to 0.37 eV, or 14 to 27% of the species' change to the vacuum level. A line also depends on its structure: bonds 0.02 Å shorter moved one molecule's Hf 4f by 0.22 eV.", "substrate": {"about": "Its own lines are of a hole on one atom near the clean slab's middle, which is only 4 Å under its outermost atoms, moved by their initial-state shifts to the mean of that element's atoms there.", "binding_energy_eV": {"Si 2p3/2": {"r²SCAN": 105.63, "HSE06": 105.64, "PBEsol": 105.58}, "C 1s": {"r²SCAN": 287.96, "HSE06": 288.04, "PBEsol": 288.17}}, "electronic_permittivity_in_the_slab's_middle_in_r²SCAN": 6.7, "change_of_the_vacuum_level_from_the_clean_face's_in_r²SCAN_eV": 0.27}, "lines": [{"line": "Ru 3d5/2", "atom": "Ru1", "which_is": "Ru in H3O4Ru, bonded to 4 O, and to 2 Si and C of the surface", "atoms_like_it_with_itself": 1, "bond_lengths_ang": {"O": [1.74, 2.14, 2.14, 2.25], "surface Si": [2.33, 2.48], "surface C": [2.42]}, "height_over_the_clean_face's_outermost_heavy_atom_ang": 1.8, "binding_energy_eV": {"r²SCAN": 285.9, "HSE06": 285.91, "PBEsol": 285.69}, "shifts": [{"from": "free RuO4's Ru bonded to 4 O", "eV": {"r²SCAN": -9.75, "HSE06": -10.31, "PBEsol": -9.15}, "initial-state_part_in_r²SCAN_eV": -7.21, "final-state_part_in_r²SCAN_eV": -2.54}], "in_r²SCAN": {"bader_charge_without_and_with_the_hole_e": [0.66, 0.61], "species'_gain_of_bader_electrons_with_the_hole": 0.51, "correction_for_the_hole's_images_already_included_eV": 3.14}}, {"line": "O 1s", "atom": "O2", "which_is": "O in H3O4Ru, bonded to H and Ru, and to Si of the surface", "atoms_like_it_with_itself": 2, "bond_lengths_ang": {"H": [0.98], "Ru": [2.14], "surface Si": [1.76]}, "height_over_the_clean_face's_outermost_heavy_atom_ang": 1.7, "binding_energy_eV": {"r²SCAN": 536.99, "HSE06": 536.91, "PBEsol": 537.04}, "shifts": [{"from": "free RuO4's O bonded to Ru", "eV": {"r²SCAN": -2.33, "HSE06": -2.47, "PBEsol": -2.37}, "initial-state_part_in_r²SCAN_eV": -1.57, "final-state_part_in_r²SCAN_eV": -0.76}], "in_r²SCAN": {"bader_charge_without_and_with_the_hole_e": [-1.4, -0.89], "species'_gain_of_bader_electrons_with_the_hole": 0.24, "range_of_the_like_atoms'_initial-state_shifts_from_this_one_eV": [0.0, 0.24], "correction_for_the_hole's_images_already_included_eV": 3.2}}, {"line": "O 1s", "atom": "O3", "which_is": "O in H3O4Ru, bonded to H and Ru, and to Si of the surface", "atoms_like_it_with_itself": 1, "bond_lengths_ang": {"H": [0.96], "Ru": [2.25], "surface Si": [1.7]}, "height_over_the_clean_face's_outermost_heavy_atom_ang": 1.6, "binding_energy_eV": {"r²SCAN": 538.03, "HSE06": 537.94, "PBEsol": 538.0}, "shifts": [{"from": "free RuO4's O bonded to Ru", "eV": {"r²SCAN": -1.28, "HSE06": -1.44, "PBEsol": -1.42}, "initial-state_part_in_r²SCAN_eV": -0.95, "final-state_part_in_r²SCAN_eV": -0.33}], "in_r²SCAN": {"bader_charge_without_and_with_the_hole_e": [-1.41, null], "species'_gain_of_bader_electrons_with_the_hole": 0.22, "correction_for_the_hole's_images_already_included_eV": 3.17}}, {"line": "O 1s", "atom": "O4", "which_is": "O in H3O4Ru, bonded to Ru", "atoms_like_it_with_itself": 1, "bond_lengths_ang": {"Ru": [1.74]}, "height_over_the_clean_face's_outermost_heavy_atom_ang": 3.0, "binding_energy_eV": {"r²SCAN": 534.19, "HSE06": 533.94, "PBEsol": 534.56}, "shifts": [{"from": "free RuO4's O bonded to Ru", "eV": {"r²SCAN": -5.13, "HSE06": -5.45, "PBEsol": -4.85}, "initial-state_part_in_r²SCAN_eV": -2.84, "final-state_part_in_r²SCAN_eV": -2.29}], "in_r²SCAN": {"bader_charge_without_and_with_the_hole_e": [-0.79, -0.54], "species'_gain_of_bader_electrons_with_the_hole": 0.43, "correction_for_the_hole's_images_already_included_eV": 3.22}}, {"line": "Si 2p3/2", "atom": "Si5", "which_is": "surface Si bonded to 3 C, and to O and Ru of the species", "atoms_like_it_with_itself": 2, "bond_lengths_ang": {"C": [1.87, 1.88, 2.0], "species O": [1.76], "species Ru": [2.33]}, "height_over_the_clean_face's_outermost_heavy_atom_ang": 0.1, "binding_energy_eV": {"r²SCAN": 105.94, "HSE06": 106.04, "PBEsol": 105.86}, "shifts": [{"from": "the substrate's own line", "eV": {"r²SCAN": 0.31, "HSE06": 0.4, "PBEsol": 0.28}, "initial-state_part_in_r²SCAN_eV": 0.23, "final-state_part_in_r²SCAN_eV": 0.08}], "in_r²SCAN": {"bader_charge_without_and_with_the_hole_e": [2.75, 1.79], "range_of_the_like_atoms'_initial-state_shifts_from_this_one_eV": [0.0, 0.09], "correction_for_the_hole's_images_already_included_eV": 3.05}}, {"line": "C 1s", "atom": "C6", "which_is": "surface C bonded to 4 Si, and to Ru of the species", "atoms_like_it_with_itself": 1, "bond_lengths_ang": {"Si": [1.86, 1.9, 1.93, 2.0], "species Ru": [2.42]}, "height_over_the_clean_face's_outermost_heavy_atom_ang": -0.6, "binding_energy_eV": {"r²SCAN": 288.22, "HSE06": 288.32, "PBEsol": 288.45}, "shifts": [{"from": "the substrate's own line", "eV": {"r²SCAN": 0.25, "HSE06": 0.29, "PBEsol": 0.29}, "initial-state_part_in_r²SCAN_eV": 0.35, "final-state_part_in_r²SCAN_eV": -0.1}], "in_r²SCAN": {"bader_charge_without_and_with_the_hole_e": [-2.66, -2.32], "correction_for_the_hole's_images_already_included_eV": 3.01}}, {"line": "Si 2p3/2", "atom": "Si7", "which_is": "surface Si bonded to 3 C, and to O of the species", "atoms_like_it_with_itself": 1, "bond_lengths_ang": {"C": [1.85, 1.85, 1.86], "species O": [1.7]}, "height_over_the_clean_face's_outermost_heavy_atom_ang": -0.1, "binding_energy_eV": {"r²SCAN": 106.23, "HSE06": 106.24, "PBEsol": 106.13}, "shifts": [{"from": "the substrate's own line", "eV": {"r²SCAN": 0.6, "HSE06": 0.59, "PBEsol": 0.55}, "initial-state_part_in_r²SCAN_eV": 0.3, "final-state_part_in_r²SCAN_eV": 0.3}], "in_r²SCAN": {"bader_charge_without_and_with_the_hole_e": [2.88, 2.11], "correction_for_the_hole's_images_already_included_eV": 3.01}}], "agreement_of_the_functionals": {"shifts_whose_sign_they_agree_on": 7, "shifts_whose_sign_they_disagree_on": 0, "their_mean_span": "0.32 eV, or 11% of the shifts' mean size"}, "clean_face's_top_atoms'_binding_energies_in_r²SCAN_eV": ["Si bonded to H and 3 C, 0.0 Å deep: 105.52", "C bonded to 4 Si, 0.6 Å deep: 288.00"], "structure": {"about": "In Å, with z along the outward normal. The atoms with lines are numbered, and the rest of the species and the slab's nearest atoms follow.", "cell_ang": [[10.652, 0.0, 0.0], [-5.326, 9.225, 0.0], [0.0, 0.0, 23.0]], "atoms": ["Ru1 0.00 0.00 0.00", "O2 1.60 1.42 -0.05", "O3 1.05 -1.99 -0.17", "O4 -0.67 1.12 1.15", "Si5 1.10 1.13 -1.72", "C6 0.17 -0.52 -2.36", "Si7 1.08 -2.06 -1.86", "H -2.29 -0.02 0.47", "H 1.90 -2.01 0.29", "H 1.06 2.01 0.52", "O -1.99 -0.77 -0.09", "Si -1.66 -0.50 -1.77", "C 2.85 -2.03 -2.42", "C 0.17 -3.57 -2.41", "C 0.18 2.60 -2.39", "C 2.85 1.05 -2.41", "Si 0.17 -0.47 -4.27", "H 1.06 4.20 -0.31", "H -1.67 2.70 -0.30", "H -4.31 1.07 -0.31", "H 3.74 -0.52 -0.31", "H 3.73 -3.57 -0.33", "H 3.83 2.63 -0.32", "H -4.32 -2.06 -0.32", "C -2.50 -2.04 -2.42", "H -1.61 -3.59 -0.31", "C -2.50 1.05 -2.39", "Si 0.17 -3.56 -4.31", "Si 3.75 2.60 -1.80", "Si 2.84 -2.02 -4.32", "Si 1.07 4.15 -1.80", "C 1.06 -2.01 -4.92", "Si 1.07 -5.11 -1.81", "Si 3.73 -3.58 -1.82", "Si -1.60 2.60 -1.77"]}, "run_times": ["the ground state of a slab in VASP, in PBEsol and then r²SCAN and then HSE06, with its answer to a field (125 atoms): 759 s on 16 vCPUs (AMD EPYC).", "a core hole of a slab in VASP, in PBEsol and then r²SCAN and then HSE06, 7 runs (125 atoms): 489 to 703 s each on 16 vCPUs (AMD EPYC)."]}